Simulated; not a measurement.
{"formula": "Sc3NiAu2Zn3", "space_group": "P-62m", "property": "Mössbauer parameters", "of": {"nucleus": "197Au"}, "method": {"name": "r²SCAN", "program": "dft", "known_error": "Those of linear gold(I) were 11 to 38% too small, and those of square-planar gold(III) up to 1.9 mm/s off, most of all where the measured one is near zero."}, "notes": ["Spin–orbit coupling is left out, which can move the gradients at and beside Au. In our tests it moved some heavy elements' by next to nothing, and Bi's in Bi₂Se₃ by over half.", "The line was fitted to shifts from −1.47 to +2.45 mm/s, so one outside that range may be further off."], "structure": {"cell": {"a": 6.934, "c": 3.724}, "sites": [["Sc", "3f", 0.3928, 0, 0], ["Ni", "1a", 0, 0, 0], ["Au", "2d", "1/3", "2/3", 0.5], ["Zn", "3g", 0.7646, 0, 0.5]], "relaxed_in": "r²SCAN", "starting_structure": "a calculated one from the Open Quantum Materials Database"}, "values": {"sites": {"Au": {"isomer_shift_mm_per_s": null, "quadrupole_splitting_mm_per_s": 1.42, "Vzz_1e21_V_per_m2": 13.4, "asymmetry": 0, "Vzz_axis": "along c"}}}, "ground_state": {"method": "r²SCAN", "program": "dft", "energy_above_hull_meV_per_atom": 5, "magnetic_order": "none"}, "notes_on_the_results": {"notes": ["The parameters are for atoms at rest. Velocities are for the γ ray of 77.3 keV. The splitting has the sign of eQVzz, for the ground level's tabulated quadrupole moment Q of +547 mb (Stone, IAEA, INDC(NDS)-0833, 2021).", "At Au the isomer shift comes out as +6.80 mm/s.", "By Löwdin's projections in the DFT code, Au's d orbitals hold 9.61 electrons, and dxy + dx²−y² − (dxz + dyz)/2 − dz² is +0.01, with z along the axis of Vzz. These counts move charge from anions to cations, so they compare only between sites with like neighbours, and to about 0.03 electron. A positive imbalance makes Vzz more positive, but uneven p orbitals, which aren't counted, often outweigh it.", "The isomer shift is against a source in Pt, from the density at the nucleus by a straight line that is fitted to the measured shifts of 12 sites. It misses those by nearly a fifth of their range, so the shift isn't given as a value."]}, "run_times": {"this_property": ["r²SCAN single point with electric field gradients (9 atoms, 3,168 k-points): 79 s on 4 vCPUs (Intel Xeon).", "r²SCAN single point with electric field gradients on a coarser k-mesh as a check (9 atoms, 1,377 k-points): 88 s on 4 vCPUs (Intel Xeon).", "r²SCAN single point (9 atoms, 686 k-points): 54 s on 4 vCPUs (Intel Xeon).", "Together these used 15 vCPU-minutes."]}}